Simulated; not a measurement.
{"material": "amorphous SiO₂/largely crystalline HfO₂ with an oxide layer of 75% Mg and 25% Ca", "family": "dipole layers between amorphous silica and largely crystalline hafnia", "design": {"dopant": "Mg", "codopant": "Ca", "share": 25}, "added_cations_1e14_per_cm2": {"Ca": 1.81, "Mg": 5.44}, "method": "Learned potentials made this structure. NEP89 quenched the two films, and PET-MAD relaxed them, and then, with every mass set to 25 u, melted the middle of the stack at 5000 K, held it at 3200 K for 4.5 ps, cooled it to 1400 K in 9 ps and then to 100 K, and relaxed it. r²SCAN at 500 eV (PAW, Γ point, dipole correction) then relaxed it for up to 12 steps, towards 0.12 eV/Å. Atoms tagged 0 stayed where the potentials put them, and those tagged 2 moved as one body. The undoped stacks' and crystalline oxides' values were calculated beforehand in the DFT code, with the same PAW files. A threshold shift is the vacuum step of a blank, which is the same stack with a layer of HfO₂, less this stack's.", "check_against_measurements": "This method missed its check: for six elements, differences between mean shifts were 0.32 V off, where 0.25 was allowed and predicting no change gives 0.44. That supports a large change's direction, and not its size. The other quantities are unchecked. No measured shift was compared for Ca.", "limits": "There is no silicon channel, gate metal or fixed charge, and the layer was put at the interface by hand. The potentials have no explicit long-range electrostatics. PET-MAD's energies favour large dipoles more than r²SCAN's do, so it probably exaggerates differences between layers. The slab's free faces can set its gap. The melt's height is fixed by an assumed volume for each oxide, which the added thickness mostly repeats.", "note": "This is one small glass. Its step scatters from glass to glass by 0.6 to 1.2 V, depending on the layer, so only the mean of many is a prediction. A state's shares are as the DFT code divides it among the atoms, and another division would give other shares.", "zero_of_the_shifts": "The blank only adds HfO₂ to HfO₂, which should shift nothing, yet its vacuum step lies 0.26 ± 0.05 V from that of the stack with no layer, for an unknown cause. So the zero of these shifts is unsure by about that much, and those from the blank were mostly more negative than the measured ones.", "threshold_shift_of_all_cells_V": {"mean": -0.391, "standard_error": 0.074, "cells": 128, "mean_from_the_stack_with_no_layer": -0.126}, "r2SCAN": {"vacuum_step_hafnia_less_silica_eV": -1.072, "slab_gap_eV": 4.031, "highest_filled_state_shares": {"O": 0.94, "Si": 0.04, "Hf": 0.0, "Mg": 0.0, "Ca": 0.01}, "lowest_empty_state_shares": {"O": 0.53, "Si": 0.02, "Hf": 0.38, "Mg": 0.04, "Ca": 0.03}, "threshold_shift_V": 0.018, "largest_force_left_eV_per_angstrom": 0.088, "dopants": {"Ca": {"effective_coordination_number": 4.5, "oxygen_bond_angstrom": 2.359, "share_of_its_oxygens_on_Si": 0.55, "share_of_its_oxygens_on_Hf": 0.55}, "Mg": {"effective_coordination_number": 4.02, "oxygen_bond_angstrom": 2.034, "share_of_its_oxygens_on_Si": 0.6, "share_of_its_oxygens_on_Hf": 0.5}}, "Si_O_Si_bridges": 42, "oxygens_on_one_Si": 12, "O_O_bonds": 0}, "structure_from_the_learned_potentials": {"cell_angstrom": [10.5, 10.5, 28.0], "elements": "O Si O O O Si Si Si Si O O Si O O Si O O Si O O O Si O O O O O Si Si Si O O O O O Si O Si O Si O O O Si Si O O O Si Si O O Si O Si O O O O O O Si O O Si O O O O O O Si Hf O O Hf O Hf O Hf O O Hf O Hf O O O O O Hf Hf Hf O O Hf O O O Hf O Hf O Hf O O O O Hf Hf Hf Hf O Hf O O O Hf O O O O O Hf O Hf O O O O Hf O O O O Hf O O O O O Hf O O Mg O Ca Mg Ca Mg O Mg O Mg O O Mg O O O", "tags": "0001011010000111101011011110001101000101110000011001111010000110010101112222112111222211111122212211222211112211122221122121221111122111212222111111111111111111", "positions_angstrom": [[9.705, 2.914, 5.198], [5.353, 4.503, 6.608], [2.316, 9.972, 5.722], [3.019, 4.191, 12.002], [0.91, 6.389, 7.538], [6.264, 5.354, 14.275], [6.681, 9.342, 10.887], [0.956, 6.766, 5.939], [0.238, 7.056, 10.99], [6.154, 0.969, 7.804], [7.594, 1.298, 5.636], [10.492, 2.656, 8.348], [0.578, 3.699, 7.252], [7.624, 8.481, 9.934], [3.55, 1.173, 11.422], [1.426, 7.399, 9.828], [9.922, 0.069, 9.948], [9.18, 1.547, 5.974], [5.67, 10.06, 9.846], [6.654, 5.392, 6.229], [0.523, 8.495, 14.964], [4.096, 3.537, 12.993], [1.204, 1.643, 8.726], [5.193, 4.795, 13.107], [6.826, 3.385, 10.355], [4.584, 2.157, 12.303], [2.514, 5.899, 15.254], [7.882, 5.614, 7.234], [3.874, 9.891, 6.259], [2.011, 6.292, 8.724], [1.494, 0.502, 14.367], [6.591, 6.066, 10.071], [5.508, 2.968, 6.091], [3.623, 6.7, 11.311], [10.183, 0.298, 5.625], [0.75, 9.684, 6.188], [4.953, 0.424, 5.556], [7.952, 7.008, 9.528], [9.308, 1.839, 7.573], [2.524, 5.476, 11.222], [8.611, 1.896, 11.45], [3.754, 10.158, 11.978], [0.666, 5.363, 5.116], [6.073, 1.426, 6.238], [3.725, 6.947, 6.421], [9.153, 5.271, 6.39], [5.13, 4.514, 8.229], [2.341, 5.011, 9.628], [8.522, 3.365, 10.789], [10.303, 4.247, 5.931], [4.221, 5.457, 5.964], [9.717, 3.325, 9.624], [0.906, 0.078, 9.19], [0.041, 8.219, 12.048], [6.365, 4.538, 9.344], [3.804, 10.355, 7.823], [8.679, 4.478, 11.882], [2.442, 7.147, 5.485], [4.506, 8.368, 6.184], [0.769, 9.697, 7.821], [0.193, 8.203, 5.722], [9.246, 0.436, 11.367], [5.805, 8.462, 11.896], [7.91, 7.113, 7.885], [4.909, 0.551, 8.773], [2.046, 10.028, 10.123], [7.689, 4.542, 8.456], [4.069, 1.468, 9.855], [3.37, 6.848, 8.018], [3.488, 3.215, 14.444], [9.393, 6.614, 10.143], [0.965, 1.502, 13.152], [0.891, 6.49, 22.446], [0.883, 2.488, 20.878], [0.891, 5.013, 21.062], [4.389, 1.236, 22.458], [1.308, 6.54, 17.586], [0.274, 10.404, 15.881], [2.64, 5.339, 22.878], [2.852, 4.205, 15.994], [7.187, 2.264, 17.002], [6.25, 3.625, 19.118], [6.138, 3.899, 21.352], [6.141, 0.087, 22.884], [0.887, 1.232, 22.458], [7.887, 10.266, 21.064], [5.652, 6.002, 15.647], [6.548, 6.315, 18.216], [2.66, 8.973, 19.317], [0.134, 1.143, 17.483], [6.675, 4.614, 17.044], [4.358, 2.738, 18.774], [7.889, 6.488, 22.448], [4.386, 7.736, 20.87], [0.889, 10.268, 21.056], [10.213, 5.156, 17.812], [2.638, 2.529, 22.832], [7.884, 2.489, 20.872], [2.989, 1.258, 18.341], [1.097, 2.356, 18.641], [6.141, 7.779, 22.826], [7.888, 1.237, 22.456], [4.39, 10.264, 21.069], [2.639, 3.897, 21.356], [6.322, 9.389, 14.588], [5.916, 8.856, 19.202], [4.508, 3.953, 17.122], [9.924, 3.647, 19.133], [6.139, 9.151, 21.354], [9.638, 9.153, 21.342], [7.41, 1.702, 18.848], [2.298, 7.777, 15.89], [8.91, 10.454, 15.222], [4.39, 6.484, 22.453], [2.633, 7.782, 22.823], [9.631, 2.533, 22.834], [7.885, 7.739, 20.863], [0.819, 8.122, 18.755], [4.018, 8.009, 17.245], [9.64, 5.344, 22.876], [4.388, 5.012, 21.063], [2.073, 1.672, 11.957], [9.639, 7.784, 22.813], [4.263, 9.994, 18.347], [4.386, 2.485, 20.873], [2.638, 9.15, 21.348], [5.556, 1.058, 19.046], [3.208, 8.539, 14.305], [5.133, 10.38, 16.665], [8.674, 4.892, 16.68], [7.12, 0.0, 16.192], [9.64, 0.089, 22.874], [6.139, 5.337, 22.876], [0.321, 2.794, 13.76], [2.658, 3.701, 19.285], [7.857, 8.156, 18.565], [2.634, 0.087, 22.877], [7.468, 8.44, 16.639], [7.888, 5.016, 21.061], [0.891, 7.738, 20.86], [6.136, 2.53, 22.827], [9.637, 3.901, 21.357], [1.193, 3.707, 17.046], [1.36, 9.237, 17.165], [5.618, 6.513, 11.881], [10.378, 0.36, 12.537], [8.323, 8.533, 13.812], [1.349, 9.14, 13.302], [9.102, 4.061, 13.957], [3.189, 8.63, 10.708], [9.649, 9.133, 19.261], [4.868, 7.125, 18.931], [6.983, 4.071, 14.915], [5.616, 7.982, 15.992], [1.015, 5.821, 11.744], [7.819, 10.414, 18.123], [4.763, 9.38, 13.434], [7.038, 6.486, 13.436], [9.468, 6.79, 18.624], [7.892, 10.054, 11.782]]}, "structure_after_r2SCAN": {"cell_angstrom": [10.5, 10.5, 28.0], "elements": "O Si O O O Si Si Si Si O O Si O O Si O O Si O O O Si O O O O O Si Si Si O O O O O Si O Si O Si O O O Si Si O O O Si Si O O Si O Si O O O O O O Si O O Si O O O O O O Si Hf O O Hf O Hf O Hf O O Hf O Hf O O O O O Hf Hf Hf O O Hf O O O Hf O Hf O Hf O O O O Hf Hf Hf Hf O Hf O O O Hf O O O O O Hf O Hf O O O O Hf O O O O Hf O O O O O Hf O O Mg O Ca Mg Ca Mg O Mg O Mg O O Mg O O O", "tags": "0001011010000111101011011110001101000101110000011001111010000110010101112222112111222211111122212211222211112211122221122121221111122111212222111111111111111111", "positions_angstrom": [[9.705, 2.914, 5.198], [5.353, 4.503, 6.608], [2.316, 9.972, 5.722], [2.998, 4.156, 11.991], [0.91, 6.389, 7.538], [6.321, 5.221, 14.157], [6.68, 9.324, 10.873], [0.956, 6.766, 5.939], [0.217, 7.026, 10.969], [6.154, 0.969, 7.804], [7.594, 1.298, 5.636], [10.492, 2.656, 8.348], [0.578, 3.699, 7.252], [7.621, 8.475, 9.91], [3.551, 1.136, 11.382], [1.407, 7.388, 9.821], [9.928, 0.04, 9.929], [9.18, 1.547, 5.974], [5.68, 10.07, 9.84], [6.654, 5.392, 6.229], [0.544, 8.339, 14.866], [4.108, 3.475, 12.928], [1.204, 1.643, 8.726], [5.223, 4.71, 13.006], [6.824, 3.396, 10.359], [4.608, 2.119, 12.22], [2.594, 5.756, 15.087], [7.882, 5.614, 7.234], [3.874, 9.891, 6.259], [2.011, 6.292, 8.724], [1.532, 0.377, 14.293], [6.581, 6.066, 10.054], [5.508, 2.968, 6.091], [3.612, 6.666, 11.282], [10.183, 0.298, 5.625], [0.75, 9.684, 6.188], [4.953, 0.424, 5.556], [7.945, 6.998, 9.521], [9.308, 1.839, 7.573], [2.513, 5.444, 11.211], [8.563, 1.849, 11.375], [3.778, 10.132, 11.94], [0.666, 5.363, 5.116], [6.073, 1.426, 6.238], [3.725, 6.947, 6.421], [9.153, 5.271, 6.39], [5.13, 4.514, 8.229], [2.32, 4.998, 9.614], [8.521, 3.344, 10.786], [10.303, 4.247, 5.931], [4.221, 5.457, 5.964], [9.719, 3.329, 9.618], [0.914, 0.072, 9.188], [-0.019, 8.184, 12.026], [6.367, 4.539, 9.34], [3.804, 10.355, 7.823], [8.731, 4.422, 11.902], [2.442, 7.147, 5.485], [4.506, 8.368, 6.184], [0.769, 9.697, 7.821], [0.193, 8.203, 5.722], [9.233, 0.407, 11.337], [5.773, 8.423, 11.828], [7.91, 7.113, 7.885], [4.909, 0.551, 8.773], [2.056, 9.997, 10.108], [7.689, 4.542, 8.456], [4.049, 1.465, 9.82], [3.37, 6.848, 8.018], [3.548, 3.098, 14.384], [9.375, 6.571, 10.132], [0.993, 1.429, 13.124], [0.988, 6.285, 22.298], [0.98, 2.283, 20.73], [0.988, 4.808, 20.914], [4.486, 1.031, 22.311], [1.408, 6.343, 17.439], [0.326, 10.241, 15.797], [2.738, 5.134, 22.731], [2.936, 4.101, 15.922], [7.261, 2.074, 16.861], [6.355, 3.43, 18.975], [6.235, 3.694, 21.204], [6.238, -0.118, 22.737], [0.984, 1.028, 22.31], [7.984, 10.061, 20.916], [5.702, 5.822, 15.548], [6.646, 6.137, 18.069], [2.768, 8.762, 19.173], [0.2, 0.968, 17.395], [6.75, 4.438, 16.904], [4.46, 2.541, 18.634], [7.986, 6.284, 22.301], [4.483, 7.532, 20.723], [0.986, 10.063, 20.909], [10.293, 4.97, 17.659], [2.735, 2.324, 22.685], [7.981, 2.284, 20.725], [3.071, 1.079, 18.211], [1.193, 2.186, 18.511], [6.238, 7.574, 22.678], [7.985, 1.032, 22.309], [4.487, 10.059, 20.922], [2.736, 3.692, 21.209], [6.394, 9.264, 14.472], [6.007, 8.664, 19.047], [4.61, 3.793, 17.005], [10.007, 3.477, 18.993], [6.236, 8.946, 21.206], [9.735, 8.948, 21.195], [7.516, 1.516, 18.71], [2.377, 7.622, 15.753], [8.98, 10.32, 15.115], [4.487, 6.279, 22.306], [2.73, 7.577, 22.676], [9.728, 2.328, 22.687], [7.982, 7.534, 20.716], [0.914, 7.923, 18.615], [4.108, 7.844, 17.067], [9.737, 5.139, 22.728], [4.485, 4.808, 20.915], [2.08, 1.627, 11.92], [9.736, 7.579, 22.666], [4.35, 9.824, 18.208], [4.483, 2.28, 20.726], [2.735, 8.945, 21.201], [5.659, 0.868, 18.918], [3.222, 8.432, 14.166], [5.19, 10.257, 16.53], [8.777, 4.716, 16.499], [7.177, -0.134, 16.06], [9.737, -0.116, 22.726], [6.236, 5.132, 22.729], [0.407, 2.724, 13.782], [2.767, 3.524, 19.138], [7.952, 7.986, 18.406], [2.731, -0.118, 22.73], [7.573, 8.265, 16.475], [7.986, 4.811, 20.913], [0.988, 7.533, 20.712], [6.233, 2.325, 22.68], [9.734, 3.696, 21.21], [1.278, 3.533, 16.92], [1.453, 9.062, 17.044], [5.594, 6.485, 11.858], [10.366, 0.354, 12.499], [8.438, 8.406, 13.753], [1.378, 9.038, 13.228], [9.194, 3.995, 13.981], [3.25, 8.615, 10.666], [9.752, 8.944, 19.112], [4.954, 6.954, 18.768], [7.04, 3.926, 14.771], [5.736, 7.798, 15.846], [1.009, 5.809, 11.735], [7.9, 10.229, 17.986], [4.784, 9.348, 13.396], [7.048, 6.415, 13.365], [9.558, 6.611, 18.453], [7.895, 10.012, 11.769]]}, "run_times": ["melt and quench of 2 cells with the learned potential PET-MAD, 64 runs (160 atoms): 2,763 to 6,867 s each on 4 vCPUs (AMD EPYC).", "r²SCAN relaxation, 128 runs (160 atoms): 96 to 1,149 s each on 16 vCPUs (AMD EPYC, Intel Xeon).", "HSE06 single point, 4 runs (160 atoms): 396 to 776 s each on 16 vCPUs (AMD EPYC, Intel Xeon)."]}